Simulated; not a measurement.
{"formula": "GdAl", "space_group": "Cmcm", "property": "Mössbauer parameters", "of": {"nucleus": "155Gd"}, "method": {"name": "r²SCAN", "program": "dft", "known_error": "In our tests its isomer shifts missed 17 measured ones by 0.02 mm/s on average, of a range of 0.7."}, "notes": ["The parameters are for atoms at rest. Velocities are for the γ ray of 86.5 keV. The coupling is eQVzz, for the ground level's tabulated quadrupole moment Q of +1270 mb (Stone, IAEA, INDC(NDS)-0833, 2021).", "The isomer shift is against a source in SmPd₃, from the density at the nucleus by a straight line that is fitted to the measured shifts of 17 sites. Thirteen of those sites are in closely related silicides, and none is in an oxide. In our tests on three metals, Vzz was 0.4 to 1.6 times the measured one.", "Spin–orbit coupling is left out, which can move the gradients at and beside Gd. In our tests it moved some heavy elements' by next to nothing, and Bi's in Bi₂Se₃ by over half.", "The gradients are those of the magnetic state, whose order, uneven filling of the orbitals or slight distortion can give a site a gradient or an asymmetry that the structure's symmetry forbids.", "Where the asymmetry is near 1, the signs and Vzz's axis say little.", "The remaining notes are on the crystal's structure and ground state.", "r²SCAN can choose the wrong magnetic order in a metal."], "structure": {"cell": {"a": 9.095, "b": 7.504, "c": 5.607}, "sites": [["Gd", "8g", 0.1833, 0.3473, 0.25], ["Al", "4a", 0, 0, 0], ["Al", "4c", 0, 0.6945, 0.25]], "relaxed_in": "r²SCAN", "starting_structure": "a calculated one from the Materials Project"}, "values": {"sites": {"Gd": {"isomer_shift_mm_per_s": 0.3, "quadrupole_coupling_mm_per_s": -3.96, "Vzz_1e21_V_per_m2": -8.99, "asymmetry": 0.92, "Vzz_axis": "along b"}}}, "ground_state": {"method": "r²SCAN", "program": "dft", "energy_above_hull_meV_per_atom": 30, "magnetic_order": "antiferromagnetic"}, "notes_on_the_results": {"notes": ["No hyperfine field is given, since in our tests at Eu and Gd its contact part was 3 to 8 times the whole measured field.", "The remaining notes are on the crystal's structure and ground state.", "Another structure of this formula, in space group Cmcm too but with its atoms arranged differently, lies 8 meV per atom below the crystal."]}, "run_times": {"this_property": ["r²SCAN single point with electric field gradients, 2 runs (16 atoms, spin-polarised): 35 s (240 k-points) and 51 s (480 k-points) on 16 vCPUs (AMD EPYC)."]}}